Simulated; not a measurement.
{"formula": "Cu2CdGeTe2S2", "space_group": "C2", "property": "point defect", "of": {"defect": "Ni on Cu's site"}, "method": {"name": "r²SCAN supercell at one k-point, searched from several starting structures in PBEsol, corrected for its size, and set against HSE06's band edges", "program": "VASP 6.6.1, with our DFT code for the band edges and the permittivity, and pydefect 0.10.1 for the correction", "known_error": "Twenty-nine levels of Ti to Cu, nearly all in tetrahedral semiconductors, were 0.2 eV from measured ones on average, but both in gaps of over 3.5 eV were 0.8 too high; formation energies were 0.5 eV off for Schottky and Frenkel pairs, nearly all in halides, and a like calculation of neutral oxygen vacancies was 0.8 eV off."}, "notes": ["Charges from +3 to −1 were calculated, in a supercell of 48 atoms whose images lie 10.8 Å apart. There, at one mean-value k-point, away from Γ, VASP relaxed 23 defect structures with PBEsol, and then, with r²SCAN, the best at each charge that the defect held. A relaxation stops, often at its first step in the second functional, once it is predicted to gain under 4 meV more in the first or 8 meV in the second, and that gain is counted. One that runs out of steps may have up to 50 meV left. The size correction (after Kumagai and Oba) uses a static permittivity of 12.1 to 13.6 by axis, from our DFT code's perturbation theory with r²SCAN. That functional gives this crystal a direct gap of only 0.41 eV, so the permittivity is a rough one, from a coarse k-mesh that avoids the points of high symmetry.", "Where Ni has a partly filled d or f shell, its levels are less sure, since r²SCAN misplaces such a shell.", "Only the nearest neighbours are listed, so longer bonds may be left out.", "The remaining notes are on the crystal's structure and ground state.", "r²SCAN puts Cu's and Ag's filled d levels too high, so such a compound's gap is typically 0.6 to 1.1 eV too narrow, and can close."], "caution": "Some of these results are doubtful; see the notes after them.", "structure": {"cell": {"a": 12.505, "b": 5.831, "c": 5.839, "beta": 116.08}, "sites": [["Cu", "4c", 0.2502, 0, 0.3031], ["Cd", "2a", 0, 0.479, 0], ["Ge", "2b", 0, 0.0397, 0.5], ["Te", "4c", 0.142, 0.7794, 0.8721], ["S", "4c", 0.1306, 0.2427, 0.3984]], "relaxed_in": "r²SCAN", "starting_structure": "a calculated one from the Open Quantum Materials Database"}, "values": {"host_band_gap_eV": 1.04, "stable_charges": [1, 0], "transition_levels": [{"charges": "+1/0", "above_valence_band_eV": 0.55, "below_conduction_band_eV": 0.49}], "formation_energy_with_fermi_level_at_valence_band_top_eV": {"+1": 0.12, "0": 0.67, "-1": 1.79}, "formation_energy_with_fermi_level_in_mid_gap_eV": 0.64, "growth_for_these_energies": {"favours_the_defect": "most", "chemical_potentials_from_elements_at_0_K_eV": {"Ni": -0.54, "Cu": -0.26}, "in_equilibrium_with": ["the phases into which the crystal would decompose, in its place", "solid GeTe from Alexandria", "solid Cu₅Ge₂S₇ (structure by analogy)", "solid Cu₅Ge₂Te₇ (structure by analogy)", "solid NiTe₂ from the Materials Project", "solid NiGeS from our own calculations"]}, "unpaired_electrons": {"+1": 2, "0": 1}, "capture_of_a_carrier": {"charge_before": 0, "captures": "hole", "zero_phonon_line_eV": 0.55, "relaxation_energy_eV": 0.12, "mean_phonon_energy_meV": 19, "huang_rhys_factor": 6.2, "classical_barrier_to_nonradiative_capture_eV": 0.41, "emission_peak_if_radiative_eV": 0.43, "emission_width_at_300_K_eV": 0.19}}, "ground_state": {"method": "r²SCAN", "program": "our DFT code", "energy_above_hull_meV_per_atom": 41, "magnetic_order": "none"}, "notes_on_the_results": {"notes": ["Aligned by the mean electrostatic potential, HSE06's valence-band top lies 0.51 eV below r²SCAN's, and its conduction-band bottom 0.12 eV above r²SCAN's, whose gap is 0.41 eV with the supercell's settings. These values leave out spin–orbit coupling, which narrows the ground state's gap by 0.05 eV. Unless it is said below, a deep level stays put while those edges move, so its depth changes by that edge's shift.", "No negative state was found to be stable in the gap (though the crossing (0/−1) lies only 0.07 eV inside the conduction band).", "At a charge of +1, with two unpaired electrons and 65% of the atoms' spin on one Ni, it has 2 S at 2.26 Å and 2 Te at 2.61 Å, where Cu had 2 S at 2.29 Å and 2 Te at 2.60 Å. At a charge of 0, with one unpaired electron and 80% of the atoms' spin on one Ni, it has 2 S at 2.22 to 2.27 Å and 2 Te at 2.57 Å, where Cu had 2 S at 2.29 Å and 2 Te at 2.60 Å.", "These energies put the crystal 41 meV per atom above its competing phases of other formulas, so it is taken as level with them, which narrows the chemical potentials' range or fixes them.", "At a charge of 0 the defect can capture a hole from the valence-band top, which frees 0.55 eV. The atoms then move, by 2.7 amu^½ Å in mass-weighted distance, and give 0.12 eV to phonons, so the emission peaks at 0.43 eV. Of that relaxation, 0.03 eV is the correction for the cell's size, mostly for the ions' polarisation beyond it. The motion and its forces are only those within the cell. By the forces that set off that motion, the phonons' mean energy is 19 meV, and so the Huang–Rhys factor is 6.2. That makes the band 0.11 eV wide at half its height in the cold, and 0.19 eV at 300 K. The two states' parabolas cross 0.41 eV up, which is the classical barrier to capture without light. Any error in HSE06's gap passes into these energies. Stiff modes rule the phonons' mean energy, so the Huang–Rhys factor is a lower bound. This isn't the light of a transition within Ni's own d or f shells, which wasn't calculated. In our tests in GaN, this method's emission peaks were 0.15 to 0.9 eV too low.", "With the Fermi level at the valence-band top, the formation energy is 2.57 eV at a charge of +3. By these runs that charge is never stable, and in a larger cell the defect may not keep it."]}, "run_times": {"this_property": ["Our DFT code, r²SCAN single point (8 atoms, 48 k-points): 9 s on 4 vCPUs (AMD EPYC).", "Our DFT code, HSE06 single point with band energies (8 atoms, 75 k-points, bands at 1 k-point): 76 s on 16 vCPUs (AMD EPYC).", "Our DFT code, r²SCAN single point with band energies (8 atoms, 5×5×5 k-mesh, bands at 4 k-points): 16 s on 4 vCPUs (AMD EPYC).", "Our DFT code, r²SCAN DFPT permittivity and Born charges with their ground state (8 atoms, 48 k-points): 2.9 min on 16 vCPUs (AMD EPYC).", "Our DFT code, r²SCAN DFPT Γ-point phonons with their ground state (8 atoms, 48 k-points): 14 min on 16 vCPUs (AMD EPYC).", "pydefect, finite-size charge corrections, 26 runs: 2 to 3 s each on 4 vCPUs, summing to 67 s.", "Its runs, timed or not, include those on the perfect crystal, and any on an element, but not those behind its hull of competing phases."]}}